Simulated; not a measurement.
{"formula": "Li2LaAlH8", "space_group": "P-1", "property": "refractive index and optical absorption", "method": {"name": "r²SCAN by independent particles, moved to HSE06's gap, without excitons, local fields, phonons or spin–orbit coupling", "program": "dft", "known_error": "In our tests on 54 crystals with direct gaps over 1.2 eV, it missed the refractive index measured below the gap by 3% on average, while Abbe numbers were about a quarter too high, and absorption near the edge was often only half the measured."}, "notes": ["r²SCAN misplaces the f levels of La, so the transitions from or to them are unreliable.", "The onsets share the error of HSE06's gap. In our tests on 150 semiconductors to which it gave 1 to 4 eV, HSE06 missed the measured gap by 0.3 eV on average, and was up to about 1 eV too narrow in ionic ones.", "The remaining notes are on the crystal's structure and ground state.", "The gap in r²SCAN is typically 20 to 30% too narrow, by our tests."], "values": {"refractive_index_at_long_wavelengths": 2.14, "electronic_permittivity": 4.56, "refractive_index_at_589_nm": 2.25, "refractive_index_at_589_nm_by_polarisation": {"at 31° from a": 2.15, "at 48° from c": 2.28, "at 12° from b": 2.3}, "birefringence_at_long_wavelengths": 0.123, "birefringence_at_589_nm": 0.151, "abbe_number": 13, "onset_of_direct_absorption_at_1_per_μm_eV": 3.53, "onset_above_band_gap_eV": 0.89, "onset_of_direct_absorption_at_10_per_μm_eV": 3.8, "direct_absorption_at_589_nm_per_μm": 0, "efficiency_of_an_ideal_solar_cell_0.5_μm_thick_by_direct_absorption_percent": 2.7}, "structure": {"cell": {"a": 4.56, "b": 4.564, "c": 5.799, "alpha": 89.41, "beta": 73.91, "gamma": 86.96}, "sites": [["Li", "2i", 0.448, 0.5211, 0.2461], ["La", "1a", 0, 0, 0], ["Al", "1f", 0.5, 0, 0.5], ["H", "2i", 0.1923, 0.2289, 0.6185], ["H", "2i", 0.2169, 0.4859, 0.0404], ["H", "2i", 0.2808, 0.7263, 0.6357], ["H", "2i", 0.4239, 0.9573, 0.2155]], "relaxed_in": "r²SCAN", "starting_structure": "a calculated one from the Alexandria database"}, "ground_state": {"method": "r²SCAN", "program": "dft", "energy_above_hull_meV_per_atom": 55, "magnetic_order": "none"}, "notes_on_the_results": {"notes": ["Every transition is moved up by 0.46 eV, which makes the least direct gap 2.81 eV, as in HSE06. The band gap in HSE06 is 2.64 eV, and without phonons nothing is absorbed between the two.", "The transition across r²SCAN's least direct gap, at Γ, is weak: its Kane energy 2|p|²/m is 0.32 eV, as a mean over polarisations. The first transition at that point whose mean Kane energy is 1 eV or more lies 1.90 eV higher.", "Direct absorption that is under 1 per μm, but can still matter in a thick piece, begins at the least direct gap of 2.81 eV.", "Some polarisation reaches 1 per μm at 2.90 eV, and at 3.65 eV all of them do, a spread of 0.75 eV. The first polarisation lies at 23° from c and the last at 20° from a, 56° apart. In between, the strongest absorption falls back to 1.6 per μm, at 3.54 eV.", "Up to 10 eV, the mean ε₂, smoothed by 0.1 eV, has peaks of 6.0 at 5.0 eV and 5.6 at 6.7 eV.", "Sunlight (AM1.5G) offers 4.6 mA/cm² above the band gap of 2.64 eV, of which a film 500 nm thick on a mirror, with no reflection at its front, absorbs 1.3 by direct transitions. With only the radiative loss of a perfect absorber with that gap, a film's efficiency would be 2.7%."]}, "run_times": {"this_property": ["HSE06 single point with band energies (12 atoms, 90 k-points, bands at 5 k-points): 12 s on 16 vCPUs (Intel Xeon).", "r²SCAN single point with independent-particle optics (12 atoms, 144 k-points, 72-point k-mesh for the optics, 56 bands, k·p interpolation between the k-points): 62 s on 4 vCPUs (Intel Xeon).", "r²SCAN single point with independent-particle optics (12 atoms, 144 k-points, 1 k-point for the optics, 29 empty bands): 18 s on 4 vCPUs (Intel Xeon).", "Together these used 8.5 vCPU-minutes."]}}